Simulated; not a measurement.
{"formula": "ReF6", "space_group": "Pnma", "property": "orbital make-up of the electronic states", "method": {"name": "r²SCAN+rVV10, with Löwdin's projections of the states", "program": "our DFT code", "known_error": "In our tests on 61 crystals, our DFT code and VASP agreed within 0.05 eV on a centre and 1 point on a share nine times in ten, but another choice of orbitals often changes a share by 10 to 60% of itself, and typically moves a centre by 0.1 eV, or by 0.3 for an early metal's d and 0.7 for a metal's p."}, "notes": ["Our DFT code projects the states on free atoms' orbitals, made orthogonal by Löwdin's method, and our own script averages over energy, so counts and shares are approximate.", "A shell's centre is the mean energy of the middle 80% of its filled states, over all its element's atoms, and its marks are the means around their 10% and 90% points. Its count includes its share of the bonds, so a formally empty shell has one too.", "What a shell has below the lowest energy that is counted, as in the 2s bands of N, O and F, is left out, so its count can be short.", "Energies are from the valence-band top, and states are counted down to −12 eV. A shell may have gaps between its marks, so its centre is a mean and needn't be a level. Weight in a distant band can pull a mark far out, and the centre too.", "The shares of the highest filled and the lowest empty state are means over any states that are degenerate with them. Those within 0.3 eV can differ, since a flatter band nearby can outweigh that state.", "The rest of the states lies in shells that aren't named, such as most elements' outer s, or in no orbital, as between the atoms. Most metals' empty p shells aren't projected on, so their neighbours' counts and shares take in part of that weight.", "These states are calculated without spin–orbit coupling, which would split Re 5d.", "The remaining notes are on the crystal's structure and ground state.", "Without a U, the gap in r²SCAN+rVV10 of a compound with moments on an open d shell can be several times too narrow.", "The magnetic orders were compared without spin–orbit coupling, which is strong on Re, and can change which is lowest.", "r²SCAN+rVV10 can choose the wrong magnetic order, or give one to a crystal that really has none."], "caution": "The crystal's structure or ground state is in some doubt; see the notes after the results.", "values": {"filled_shells": {"Re 5d": {"electrons_per_atom": 3.7, "centre_eV": -6.93, "lower_mark_eV": -8.3, "upper_mark_eV": -0.7}, "F 2p": {"electrons_per_atom": 5.4, "centre_eV": -5.31, "lower_mark_eV": -7.8, "upper_mark_eV": -4.0}}, "shares_within_0.3_eV_of_the_valence_band_top_percent": {"Re 5d": 57, "F 2p": 40, "the rest": 2}, "shares_within_0.3_eV_of_the_conduction_band_bottom_percent": {"Re 5d": 60, "F 2p": 37, "the rest": 2}, "shares_of_the_highest_filled_state_percent": {"Re 5d": 57, "F 2p": 42, "the rest": 2}, "shares_of_the_lowest_empty_state_percent": {"Re 5d": 61, "F 2p": 36, "the rest": 3}, "other_spins_edge_below_the_valence_band_top_eV": 3.75, "other_spins_edge_above_the_conduction_band_bottom_eV": 0.37, "top_and_bottom_have_opposite_spins": false}, "structure": {"cell": {"a": 9.196, "b": 8.463, "c": 4.797}, "sites": [["Re", "4c", 0.1275, 0.25, 0.0876], ["F", "4c", 0.0073, 0.25, 0.7793], ["F", "4c", 0.248, 0.25, 0.3964], ["F", "8d", 0.0139, 0.0941, 0.2389], ["F", "8d", 0.2413, 0.0938, 0.9386]], "relaxed_in": "r²SCAN+rVV10", "starting_structure": "a calculated one from the Materials Cloud three-dimensional crystals database, as copied in the data set Massive Atomic Diversity"}, "ground_state": {"method": "r²SCAN+rVV10", "program": "our DFT code", "energy_above_hull_meV_per_atom": 0, "magnetic_order": "ferromagnetic", "kind_of_order_is_decided_in_this_method": false}, "notes_on_the_results": {"notes": ["The remaining notes are on the crystal's structure and ground state.", "The magnetic order is undecided, since the lowest states are too close to rank with confidence.", "The gap depends on the order: in r²SCAN+rVV10 and on the same k-points, another state, with opposed spins and no net moment, has a gap that is 0.06 eV wider."]}, "run_times": {"this_property": ["Our DFT code, r²SCAN+rVV10 single point with density of states (28 atoms, 96 k-points, 504-point k-mesh for the density of states, spin-polarised): 1.8 min on 16 vCPUs (AMD EPYC)."]}}